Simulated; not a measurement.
{"formula": "TaV14Mo", "space_group": "Cmmm", "property": "orbital make-up of the electronic states", "method": {"name": "r²SCAN, with Löwdin's projections of the states", "program": "our DFT code", "known_error": "In our tests on 61 crystals, our DFT code and VASP agreed within 0.05 eV on a centre and 1 point on a share nine times in ten, but another choice of orbitals often changes a share by 10 to 60% of itself, and typically moves a centre by 0.1 eV, or by 0.3 for an early metal's d and 0.7 for a metal's p."}, "notes": ["Our DFT code projects the states on free atoms' orbitals, made orthogonal by Löwdin's method, and our own script averages over energy, so counts and shares are approximate.", "A shell's centre is the mean energy of the middle 80% of its filled states, over all its element's atoms, and its marks are the means around their 10% and 90% points. Its count includes its share of the bonds, so a formally empty shell has one too.", "Energies are from the Fermi level, and states are counted down to −17 eV. A shell may have gaps between its marks, so its centre is a mean and needn't be a level. Weight in a distant band can pull a mark far out, and the centre too.", "Densities of states are of both spins, and are converged to about 5%, except beside narrow peaks and in dips. Those at the Fermi level are averaged over about 0.1 eV, so beside a steep edge they take in its tail.", "The rest of the states lies in shells that aren't named, such as most elements' outer s, or in no orbital, as between the atoms. Most metals' empty p shells aren't projected on, so their neighbours' counts and shares take in part of that weight.", "These states are calculated without spin–orbit coupling, which would split Ta 5d.", "The remaining notes are on the crystal's structure and ground state.", "r²SCAN can give a metal moments that are too large, or that the real one lacks, and can choose the wrong order."], "caution": "The crystal's structure or ground state is in some doubt; see the notes after the results.", "structure": {"cell": {"a": 6.081, "b": 8.625, "c": 8.477}, "sites": [["Ta", "2a", 0, 0, 0], ["V", "2c", 0.5, 0, 0.5], ["V", "2d", 0, 0, 0.5], ["V", "4e", 0.25, 0.25, 0], ["V", "4f", 0.25, 0.25, 0.5], ["V", "8n", 0, 0.2467, 0.2567], ["V", "8o", 0.2559, 0, 0.258], ["Mo", "2b", 0.5, 0, 0]], "relaxed_in": "r²SCAN", "starting_structure": "a calculated one from the Alexandria database"}, "values": {"filled_shells": {"Ta 5d": {"electrons_per_atom": 4.2, "centre_eV": -1.96, "lower_mark_eV": -3.5, "upper_mark_eV": -0.4}, "V 3d": {"electrons_per_atom": 4.0, "centre_eV": -1.42, "lower_mark_eV": -3.0, "upper_mark_eV": -0.3}, "Mo 4d": {"electrons_per_atom": 5.5, "centre_eV": -2.17, "lower_mark_eV": -3.6, "upper_mark_eV": -0.7}}, "states_at_the_fermi_level_per_eV_per_atom": 1.27, "mean_states_per_eV_per_atom_in_ranges_from_the_fermi_level": {"−1.5 to 0 eV": 1.64, "−0.3 to 0 eV": 1.5, "0 to 0.3 eV": 1.11, "0 to 1.5 eV": 0.76}, "shares_at_the_fermi_level_percent": {"V 3d": 80, "Ta 5d": 4, "Mo 4d": 3, "the rest": 14}, "states_at_the_fermi_level_per_eV_per_atom_of_its_element": {"Ta 5d": 0.79, "V 3d": 1.16, "Mo 4d": 0.52}}, "ground_state": {"method": "r²SCAN", "program": "our DFT code", "energy_above_hull_meV_per_atom": 51, "magnetic_order": "antiferromagnetic"}, "notes_on_the_results": {"notes": ["Within 1.5 eV of the Fermi level the density of states, per eV and atom and averaged over about 0.1 eV, is highest (1.75) at −1.40 eV. It stays above half of that from −1.78 to +0.47 eV, which reaches beyond those 1.5 eV. Within 1.5 eV of the Fermi level it is lowest (0.47) at +0.85 eV.", "The remaining notes are on the crystal's structure and ground state.", "In its magnetic order, a distortion strains the crystal by up to 0.6%, which is averaged out in the structure that is given."]}, "run_times": {"this_property": ["Our DFT code, r²SCAN single point with density of states (32 atoms, 140 k-points, 728-point k-mesh for the density of states, spin-polarised): 10 min on 16 vCPUs (AMD EPYC)."]}}